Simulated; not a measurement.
{"formula": "C18H12F4MnN2O6", "space_group": "P-1", "property": "one free layer's structure and bands, and the energy to peel it off the crystal", "method": {"name": "r²SCAN+rVV10, with HSE06 for the gap that is marked so", "program": "dft", "known_error": "Layers with moments or a Hubbard U are all but untested against measurement, and in our tests of r²SCAN+rVV10 on others its exfoliation energies lay within the wide scatter of measurements for three crystals and 35% under the one measurement for a fourth, the gaps of 11 monolayers were on average a fifth narrower than tunnelling spectra give on a substrate (which itself narrows them), and the ionisation energies of three dichalcogenides were within 0.15 eV of the usual values on a substrate, so that with the narrow gaps their affinities came out 0.4 to 0.6 eV too large, while wide-gap BN's ionisation energy was 1.5 eV too small. Those tests were all without HSE06."}, "notes": ["The layers touch through hydrogen atoms and may be held by hydrogen bonds, which hold none of the crystals in our tests.", "Here k is in the reciprocal vectors of the layer's cell.", "The layer's values leave out spin–orbit coupling.", "The free layer keeps the order of spins that it has within the crystal, and no other was tried.", "The shortest contact between the crystal's layers is H–O.", "The layer was relaxed with about 14 Å of vacuum between its images, keeping its symmetry, and wasn't tested for distortions or unstable vibrations. Its cell is converged to about 0.3% by its stress, with any steps made between relaxations in fixed cells.", "The space group and the ground state are the bulk crystal's, as are the sizes of the errors in the later notes, though their warnings about the method hold for the layer too.", "The remaining notes are on the crystal's structure and ground state.", "Without a U, the gap in r²SCAN+rVV10 of a compound with moments on an open d shell can be several times too narrow.", "r²SCAN+rVV10 can choose the wrong magnetic order, or give one to a crystal that really has none."], "caution": "Some of these results are doubtful; see the notes after them.", "structure": {"free_layer": {"layer_group_in_its_standard_setting": "p-1", "cell": {"a": 11.472, "b": 11.638, "gamma": 96.46}, "columns": ["element", "x", "y", "height_Å", "moment_within_its_sphere_μB"], "atoms": [["N", 0.9984, 0.305, -0.111, 0.01], ["N", 0.0016, 0.695, 0.111, 0.01], ["H", 0.0389, 0.5664, -2.697, 0.0], ["H", 0.9066, 0.5284, -2.288, 0.0], ["H", 0.1692, 0.3135, -0.766, 0.0], ["H", 0.1791, 0.1047, -0.711, 0.0], ["H", 0.1806, 0.9335, -0.625, 0.0], ["H", 0.1733, 0.7221, -0.515, 0.0], ["H", 0.8267, 0.2779, 0.515, 0.0], ["H", 0.8194, 0.0665, 0.625, 0.0], ["H", 0.8209, 0.8953, 0.711, 0.0], ["H", 0.8308, 0.6865, 0.766, 0.0], ["H", 0.0934, 0.4716, 2.288, 0.0], ["H", 0.9611, 0.4336, 2.697, 0.0], ["Mn", 0.0, 0.5, 0.0, 4.17], ["C", 0.7456, 0.5095, -0.825, 0.0], ["C", 0.0937, 0.2554, -0.454, 0.0], ["C", 0.5596, 0.6021, -0.435, 0.0], ["C", 0.0981, 0.1372, -0.424, 0.0], ["C", 0.6188, 0.5045, -0.4, 0.0], ["C", 0.0999, 0.8837, -0.317, 0.0], ["C", 0.0969, 0.7647, -0.263, 0.0], ["C", 0.4433, 0.5976, -0.046, 0.0], ["C", 0.9996, 0.0635, -0.026, 0.0], ["C", 0.0004, 0.9365, 0.026, 0.0], ["C", 0.5567, 0.4024, 0.046, 0.0], ["C", 0.9031, 0.2353, 0.263, 0.0], ["C", 0.9001, 0.1163, 0.317, 0.0], ["C", 0.3812, 0.4955, 0.4, 0.0], ["C", 0.9019, 0.8628, 0.424, 0.0], ["C", 0.4404, 0.3979, 0.435, 0.0], ["C", 0.9063, 0.7446, 0.454, 0.0], ["C", 0.2544, 0.4905, 0.825, 0.0], ["O", 0.9895, 0.5094, -2.202, 0.01], ["O", 0.7712, 0.5452, -1.968, 0.0], ["O", 0.1854, 0.5227, -0.057, 0.02], ["O", 0.8146, 0.4773, 0.057, 0.02], ["O", 0.2288, 0.4548, 1.968, 0.0], ["O", 0.0105, 0.4906, 2.202, 0.01], ["F", 0.6159, 0.704, -0.811, 0.0], ["F", 0.3917, 0.6953, -0.077, 0.0], ["F", 0.6083, 0.3047, 0.077, 0.0], ["F", 0.3841, 0.296, 0.811, 0.0]], "relaxed_in": "r²SCAN+rVV10"}, "bulk_crystal": {"cell": {"a": 6.893, "b": 7.869, "c": 8.135, "alpha": 93.4, "beta": 109.57, "gamma": 87.85}, "sites": [["N", "2i", 0.0023, 0.1905, 0.8024], ["H", "2i", 0.128, 0.7692, 0.6283], ["H", "2i", 0.1245, 0.3757, 0.9958], ["H", "2i", 0.1276, 0.5972, 0.8002], ["H", "2i", 0.1264, 0.9723, 0.412], ["H", "2i", 0.3428, 0.868, 0.9012], ["H", "2i", 0.3866, 0.9336, 0.0928], ["Mn", "1a", 0, 0, 0], ["C", "2i", 0.0009, 0.436, 0.5632], ["C", "2i", 0.0695, 0.7289, 0.4917], ["C", "2i", 0.0677, 0.8454, 0.3702], ["C", "2i", 0.0703, 0.3484, 0.8561], ["C", "2i", 0.0717, 0.4731, 0.7437], ["C", "2i", 0.3676, 0.1977, 0.267], ["C", "2i", 0.4343, 0.3548, 0.3871], ["C", "2i", 0.4616, 0.3518, 0.5635], ["C", "2i", 0.4738, 0.5056, 0.3254], ["O", "2i", 0.1779, 0.1673, 0.2147], ["O", "2i", 0.285, 0.8703, 0.9959], ["O", "2i", 0.5049, 0.1115, 0.2307], ["F", "2i", 0.4258, 0.2083, 0.6282], ["F", "2i", 0.4511, 0.5137, 0.1561]], "relaxed_in": "r²SCAN+rVV10", "starting_structure": "a measured one from the Crystallography Open Database"}}, "values": {"exfoliation_energy_meV_per_Å2": 15.6, "exfoliation_energy_meV_per_atom": 49, "layer_band_gap_eV": 0.8, "layer_gap_is_direct": null, "layer_least_direct_gap_within_one_spin_eV": 0.86, "layer_least_direct_gap_at": "Γ", "layer_band_gap_hse06_eV": 2.39, "layer_ionisation_energy_eV": 4.38, "layer_electron_affinity_eV": 3.57, "layer_magnetic_order": "ferromagnetic", "layer_net_moment_μB_per_formula_unit": 5.0, "layer_thickness_between_outermost_nuclei_Å": 5.39, "layer_strain_when_freed_percent": {"least": -1.2, "greatest": 0.2}, "layer_spacing_in_the_crystal_Å": 3.09, "shortest_contact_between_layers_Å": 2.33}, "ground_state": {"method": "r²SCAN+rVV10", "program": "dft", "energy_above_hull_meV_per_atom": 283, "magnetic_order": "ferromagnetic", "kind_of_order_is_decided_in_this_method": false}, "notes_on_the_results": {"notes": ["The layer changes its shape when it's freed, with atoms moving by up to 0.7 Å.", "The crystal's layers may have a better stacking, from which peeling would take more, but the search for it didn't settle.", "The layer's gap comes out indirect, with its valence top at k = (0, 0.5) and its conduction bottom at k = (0.5, −0.5), but by under 0.1 eV, too little for the method to settle.", "In HSE06, by the DFT code, at the same positions and without spin–orbit coupling, the layer's gap is 2.39 eV. The crystal's gap in HSE06 is 2.83 eV.", "The remaining notes are on the crystal's structure and ground state.", "The magnetic order is undecided, since the lowest states are too close to rank with confidence."]}, "run_times": {"this_property": ["r²SCAN+rVV10 single point, 6 runs (43 atoms, spin-polarised): from 25 s (36 k-points) to 50 s (4 k-points, cell with vacuum) on 16 vCPUs (AMD EPYC), summing to 3.5 min.", "r²SCAN+rVV10 relaxation in a fixed cell, 6 runs (43 atoms, 4 k-points, spin-polarised, cell with vacuum): from 67 s (7 steps) to 2.5 min (14 steps) on 16 vCPUs (AMD EPYC), summing to 11 min.", "r²SCAN+rVV10 single point with band energies, 2 runs (43 atoms, 9 k-points, spin-polarised, cell with vacuum): 1.8 min (bands at 47 k-points) and 3.2 min (bands at 65 k-points) on 16 vCPUs (AMD EPYC).", "HSE06 single point with band energies (43 atoms, 4 k-points, bands at 3 k-points, spin-polarised, cell with vacuum): 2.3 min on 32 vCPUs (AMD EPYC).", "HSE06 single point with band energies (43 atoms, 3×3×3 k-mesh, bands at 6 k-points, spin-polarised): 2.8 min on 16 vCPUs (AMD EPYC).", "Together these used 7.3 vCPU-hours."]}}